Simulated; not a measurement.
{"formula": "Cu2AuAl", "space_group": "I4/mmm", "property": "relaxed structure and formation energy", "method": {"name": "r²SCAN", "program": "our DFT code", "known_error": "On alloys and other crystals with few anions or none in our tests, it missed measured formation enthalpies by 0.05 eV per atom and volumes by 1.5% on average. Its competing phases and elements may have used one too. Put on one zero, their energies agreed within 0.13 meV per atom in nine of ten, but about one magnetic run in fifty ended in another state."}, "notes": ["A learned potential took the relaxation's first steps, and DFT finished it. No distortion of lower symmetry was looked for, except any that an order of spins or orbitals brings, so the crystal may be unstable against one.", "The values with spin–orbit coupling rest on a further run, with no atom moved. All the others leave it out. In our tests on six compounds, our DFT code and VASP differed by 0.01 eV per atom on average in the coupling's effect on the formation energy.", "The hull is built from a list of measured and predicted phases of these elements, in the same method. Most of those were relaxed by a learned potential and then loosely by DFT, which in a few left the potential's cell as it was.", "In our tests the cohesive energies of 22 transition metals missed by 0.4 eV per atom on average, and a compound carries its elements' errors in proportion.", "The states at the Fermi level are averaged over about 0.1 eV.", "The formation energy is relative to fcc Cu, fcc Au and fcc Al."], "structure": {"cell": {"a": 3.719, "c": 7.865}, "sites": [["Cu", "4d", 0, 0.5, 0.25], ["Au", "2a", 0, 0, 0], ["Al", "2b", 0, 0, 0.5]], "relaxed_in": "r²SCAN", "before_relaxation": {"source": "a calculated one from the Alexandria database", "space_group": "I4/mmm", "cell": {"a": 3.766, "c": 7.946}, "sites": [["Cu", "4d", 0, 0.5, 0.25], ["Au", "2a", 0, 0, 0], ["Al", "2b", 0, 0, 0.5]]}}, "values": {"formation_energy_eV_per_atom": -0.24, "energy_above_hull_meV_per_atom": 0, "cohesive_energy_eV_per_atom": 3.94, "band_gap_eV": 0.0, "states_at_fermi_level_per_eV_per_atom": 0.27, "unenhanced_sommerfeld_coefficient_mJ_per_K2_per_mol_of_atoms": 0.63, "density_g_per_cm3": 10.72, "volume_Å3_per_atom": 13.6, "magnetic_order": "none", "formation_energy_with_spin_orbit_eV_per_atom": -0.258, "band_gap_with_spin_orbit_eV": 0.0, "states_at_fermi_level_with_spin_orbit_per_eV_per_atom": 0.26, "dimensions_of_bonding": 3, "is_polar": false, "nearest_neighbours_Å": {"Au–Al": 2.63, "Cu–Cu": 2.63}, "neighbours": {"Cu": "4 Cu at 2.63 Å, 4 Au at 2.71 Å and 4 Al at 2.71 Å [cuboctahedron]", "Au": "4 Al at 2.63 Å and 8 Cu at 2.71 Å [cuboctahedron]", "Al": "4 Au at 2.63 Å and 8 Cu at 2.71 Å [cuboctahedron]"}, "shortest_distances_of_other_pairs_Å": {"Au–Au": 3.72, "Al–Al": 3.72}, "lowest_mixture_of_other_formulas": [{"formula": "Cu10Al3", "space_group": "P6_3/m", "share_of_atoms": 0.552, "formation_energy_eV_per_atom": -0.188, "structure_is_by_analogy": true}, {"formula": "CuAu4Al2", "space_group": "R-3m", "share_of_atoms": 0.429, "formation_energy_eV_per_atom": -0.293, "structure_is_from": "Alexandria"}, {"formula": "Cu3Au", "space_group": "Pm-3m", "share_of_atoms": 0.019, "formation_energy_eV_per_atom": -0.041, "structure_is_from": "the Materials Project"}], "energy_above_that_mixture_meV_per_atom": -10}, "notes_on_the_results": {"notes": ["Another structure of this formula, one built by analogy with a form of Cu₂AuGa, in space group Pmmn, lies 5 meV per atom below the crystal, which counts as a tie, and has nearly the same volume.", "The relaxed crystal is itself among the listed phases, one from Alexandria.", "No lower state came from starting with parallel spins."]}, "run_times": {"relaxation_and_ground_state": ["The learned potential PET-MAD, first guess at the structure, which DFT may not use (4 atoms): 11 s on 4 vCPUs (AMD EPYC).", "Our DFT code, r²SCAN single point, 4 runs (4 atoms): from 5 s (600 k-points, light settings) to 9 s (600 k-points, spin-polarised, light settings) on 4 vCPUs (AMD EPYC), summing to 28 s.", "Our DFT code, r²SCAN relaxation (4 atoms, 800 k-points, 7 steps): 14 s on 4 vCPUs (AMD EPYC).", "Our DFT code, r²SCAN relaxation (4 atoms, 3,888 k-points, 6 steps): 11 s on 16 vCPUs (AMD EPYC).", "Our DFT code, r²SCAN single point with band energies (4 atoms, 864 k-points, bands at 336 k-points): 15 s on 4 vCPUs (AMD EPYC).", "Our DFT code, r²SCAN single point with density of states (4 atoms, 3,456 k-points): 15 s on 4 vCPUs (AMD EPYC).", "Our DFT code, r²SCAN+SOC single point with density of states (4 atoms, 3,456 k-points): 17 s on 16 vCPUs (AMD EPYC).", "Together these used 13 vCPU-minutes."]}}